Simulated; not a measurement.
{"property": "how strain changes a hop's barrier", "host": "fluorite-type CaF2", "formula": "CaF2", "defect": "an interstitial Sn", "symbol": "Sn_i", "method": "Plane-wave PAW DFT, in a supercell of 120 sites with one k-point away from Γ, Gaussian smearing of 0.01 eV and no symmetry, at 0 K and without vibrations, dispersion or spin–orbit coupling. The starts are the lowest form and the highest saddle of the lowest path for long-range travel that a search with elastic bands had found in r²SCAN, without strain and with an older build. r²SCAN relaxed the atoms to 0.005 eV/Å without strain, and to 0.01 at each strain of the series. The saddle, to twice those forces, came from a minimum-mode search that tested its curvature and order once but not its ends, and was mostly followed by relaxations across that mode and our own Newton steps along it. HSE06, PBEsol and DD-r²SCAN each moved the atoms again, without strain. Each method has its own lattice and elastic constants, and its cutoff's middle is 570 eV in r²SCAN, 510 eV in HSE06, 510 eV in PBEsol and 570 eV in DD-r²SCAN. DD-r²SCAN is a dielectric-dependent global hybrid on r²SCAN, whose 45.6% of exact exchange is the inverse of r²SCAN's optical permittivity. Each relaxed cell was searched for lower electronic states. A strained one starts from the unstrained structure and magnetic order, so another form may come lower under strain. Dipoles come from the stress less the perfect supercell's, averaged over the defect's own symmetry.", "known_error": "This kind missed its check against measurements. The main methods missed five measured migration volumes, all small, by 93% of their mean size on average. Only one was in a host with a gap, germanium, where r²SCAN has the right sign but over twice the size. No saddle's anisotropy was checked. A migration volume can depend on the supercell's size, mostly in oxides and Ge. In r²SCAN a larger supercell changed 13 of 77 migration volumes by over 10% and 0.5 Å³, with a median of 19% among those. Ten of them were among the 32 in oxides, and two among the five in Ge.", "definitions": "Strain and stress are positive in tension. The conventional cell's a lies along x and its b in the plane of x and y, and tensors are listed as xx, yy, zz, yz, xz and xy. The elastic dipole is minus the formation energy's slope in the strain, with the atoms' chemical potentials fixed. The relaxation volume is that energy's slope in the pressure, where 1 Å³ is 6.24 meV/GPa. It's the crystal's change of volume at a fixed number of sites. An atom's listed neighbours are only its nearest, and may leave out bonds that are over about a tenth longer. The barrier is the saddle's energy over the lowest form's, which needn't lie beside it, and leaves out the defect's formation. The migration dipole is the saddle's less the mean over the lowest form's orientations, and a positive migration volume means that pressure raises the barrier. Under biaxial strain the crystal is a film on the named plane with a free face, and under uniaxial stress a bar along the named direction with free sides, both by linear elasticity. Slopes are for the printed orientation under each equivalent plane or direction. The series takes at each sign the one that lowers the energy most, as if the defect could turn, and does so for the form and the saddle separately, so it gives the easiest copy of this hop, which needn't be enough for long-range travel. The barrier's slopes hold only while a strain splits the lowest form's orientations by less than kT.", "notes": ["The search for this path had a lower r²SCAN barrier in a larger supercell, so the barrier here, and any rate from it, probably depends on the cell's size.", "In the search its energy depended noticeably on the supercell's size.", "Another form lay within 0.15 eV of the lowest, and could fall below it under strain.", "This charge needn't be the stable one at a given Fermi level.", "HSE06 has no value for the lowest form, since an atom moved 0.50 Å from r²SCAN's structure.", "At a volume change of +1.5% in r²SCAN, the lowest form may have changed its form, as an atom moved 0.52 Å.", "At a biaxial strain of +1% in r²SCAN, the lowest form may have changed its form, as an atom moved 0.51 Å.", "At a biaxial strain of +2% in r²SCAN, the lowest form may have changed its form, as an atom moved 0.58 Å."], "host_crystal": {"space_group": "Fm-3m", "a_b_c_Å": {"r²SCAN": [5.438, 5.438, 5.438], "HSE06": [5.468, 5.468, 5.468], "PBEsol": [5.42, 5.42, 5.42], "DD-r²SCAN": [5.404, 5.404, 5.404]}, "volume_per_atom_Å3": {"r²SCAN": 13.4, "HSE06": 13.62, "PBEsol": 13.27, "DD-r²SCAN": 13.15}, "bulk_modulus_GPa": {"r²SCAN": 89, "HSE06": 83, "PBEsol": 86, "DD-r²SCAN": 95}, "elastic_constants_in_r²SCAN_GPa": {"C11": 172, "C12": 48, "C44": 35}, "band_gap_eV": {"r²SCAN": 8.03, "HSE06": 9.34, "PBEsol": 7.24, "DD-r²SCAN": 12.89}, "gap_under_pressure_meV_per_GPa": {"r²SCAN": 67.1, "HSE06": 76.0, "PBEsol": 67.5, "DD-r²SCAN": 70.9}}, "lowest_form": {"charge": 0, "net_spin_μB": 0, "structure_in_r²SCAN": {"point_group_within_0.1_Å": "1", "in_words": "One Sn has 2 F at 2.27 to 2.28 Å, 3 F at 2.57 to 2.72 Å, 1 Ca at 2.99 Å and 1 Ca at 3.20 Å, and lies 0.79 Å from a site of Ca, which in the perfect crystal has 8 neighbours at a mean 2.35 Å. One F lies between the sites, with 1 Sn at 2.28 Å, 1 Ca at 2.50 Å, 7 F at 2.52 to 2.59 Å and 2 Ca at 2.66 Å. One Ca lies between the sites, with 4 F at 2.23 to 2.29 Å, 4 F at 2.49 to 2.56 Å, 1 Sn at 2.99 Å, 4 Ca at 3.00 to 3.05 Å and 1 Ca at 3.23 Å. A site of F, which in the perfect crystal has 4 neighbours at a mean 2.35 Å, is empty, with 1 Sn at 1.60 Å and 3 Ca at 2.39 to 2.43 Å from its middle. The host's other largest moves are F by 0.50 Å, F by 0.37 Å, F by 0.36 Å and Ca by 0.33 Å.", "nearest_atoms_Å": ["F 0.38 -1.53 0.04", "Sn 0.12 0.64 0.70", "Ca 0.45 1.13 -2.23", "F 1.95 2.62 -1.52", "F -1.07 2.62 -1.46", "F 2.00 -0.41 -1.64", "F 1.93 -0.32 1.68", "F -1.20 -0.28 -1.48", "Ca -2.28 -1.67 0.10", "Ca -2.32 1.15 2.88", "Ca 0.43 -1.67 2.89", "Ca 0.38 -1.90 -2.43", "F -0.80 -0.21 -3.91", "F -1.06 -3.14 -1.24", "F 1.66 2.52 -3.98", "F 1.84 -3.16 -1.24", "F -0.94 2.40 -3.94", "F -1.02 -2.98 1.59", "F 1.82 -0.04 -4.05", "F -1.12 2.70 1.62"]}, "Bader_charges_and_volumes_in_r²SCAN": "Sn +0.29 e and 30.1 Å³; F -0.83 e and 11.4 Å³; Ca +1.54 e and 10.8 Å³; the perfect host's Ca +1.69 e and 11.3 Å³; the perfect host's F -0.85 e and 14.4 Å³", "elastic_dipole_eV": {"r²SCAN": [17.0, 19.6, 17.8, -1.7, 0.6, 0.1], "PBEsol": [17.1, 19.5, 17.0, -1.6, 0.5, 0.1], "DD-r²SCAN": [17.7, 20.4, 19.0, -1.8, 0.7, 0.1]}, "relaxation_volume_Å3": {"r²SCAN": 32.5, "PBEsol": 33.1, "DD-r²SCAN": 32.2}}, "saddle": {"charge": 0, "net_spin_μB": 0, "structure_in_r²SCAN": {"point_group_within_0.1_Å": "1", "in_words": "One Sn lies between the sites, with 2 F at 2.11 to 2.25 Å and 2 Ca at 2.72 to 2.77 Å. One F has 1 Sn at 2.25 Å, 3 Ca at 2.33 to 2.35 Å and 4 F at 2.43 to 2.63 Å, and lies 1.04 Å from a site of F, which in the perfect crystal has 4 neighbours at a mean 2.35 Å. One F lies between the sites, with 1 Sn at 2.11 Å, 1 F at 2.46 Å and 1 Ca at 2.51 Å. A site of F, which in the perfect crystal has 4 neighbours at a mean 2.35 Å, is empty, with 2 Ca at 2.39 to 2.52 Å and 2 Ca at 3.01 to 3.16 Å from its middle. The host's other largest moves are Ca by 0.87 Å, Ca by 0.76 Å, F by 0.58 Å and F by 0.53 Å.", "nearest_atoms_Å": ["F 0.81 0.22 1.67", "Sn 0.22 -0.68 -0.30", "F -1.14 0.90 0.06", "Ca 1.72 1.62 0.06", "Ca -1.23 0.96 2.56", "Ca 1.36 -1.84 2.68", "Ca -1.24 1.00 -2.78", "F 3.10 -0.10 0.91", "F -2.68 2.31 1.35", "F 0.19 2.63 1.36", "Ca 1.58 -1.83 -2.93", "F 0.03 -0.48 4.02", "Ca -1.79 -2.47 0.07", "F -2.95 -3.48 1.54"]}, "Bader_charges_and_volumes_in_r²SCAN": "Sn +0.26 e and 28.0 Å³; F -0.82 e and 12.3 Å³; F -0.80 e and 11.1 Å³", "elastic_dipole_eV": {"r²SCAN": [20.5, 28.8, 16.4, -0.6, -4.1, 8.2], "HSE06": [20.9, 28.6, 16.4, -0.6, -3.8, 8.3], "PBEsol": [19.4, 27.2, 15.9, -0.6, -4.0, 7.8], "DD-r²SCAN": [22.9, 27.8, 18.6, -0.1, -1.8, 8.9]}, "relaxation_volume_Å3": {"r²SCAN": 39.2, "HSE06": 42.2, "PBEsol": 38.6, "DD-r²SCAN": 39.1}}, "hop": {"largest_moves_between_its_ends": "Sn by (-2.2, 0.4, 0.2) Å, Ca by (0.2, -2.2, 0.0) Å and F by (-1.1, 1.2, 1.0) Å", "barrier_eV": {"r²SCAN": 1.14, "PBEsol": 1.05, "DD-r²SCAN": 1.22}, "migration_dipole_eV": {"r²SCAN": [2.3, 10.7, -1.8, -0.6, -4.1, 8.2], "PBEsol": [1.5, 9.3, -2.0, -0.6, -4.0, 7.8], "DD-r²SCAN": [3.9, 8.7, -0.4, -0.1, -1.8, 8.9]}, "migration_volume_Å3": {"r²SCAN": 6.7, "PBEsol": 5.4, "DD-r²SCAN": 6.9}, "slopes_of_the_barrier": {"meV_per_%_of_biaxial_strain": {"(0 0 1)": {"r²SCAN": -140, "PBEsol": -120, "DD-r²SCAN": -129}, "(0 1 0)": {"r²SCAN": 55, "PBEsol": 58, "DD-r²SCAN": 14}, "(1 0 0)": {"r²SCAN": -76, "PBEsol": -65, "DD-r²SCAN": -61}}, "meV_per_%_of_strain_under_uniaxial_stress": {"[1 1 0]": {"r²SCAN": -158, "PBEsol": -147, "DD-r²SCAN": -165}, "[1 -1 0]": {"r²SCAN": 84, "PBEsol": 85, "DD-r²SCAN": 93}, "[1 0 -1]": {"r²SCAN": -46, "PBEsol": -45, "DD-r²SCAN": -22}, "[0 1 1]": {"r²SCAN": -11, "PBEsol": -7, "DD-r²SCAN": -16}, "[1 0 1]": {"r²SCAN": 75, "PBEsol": 74, "DD-r²SCAN": 30}, "[0 1 -1]": {"r²SCAN": -29, "PBEsol": -26, "DD-r²SCAN": -18}}}, "classical_rates_with_an_assumed_prefactor_of_1e13_per_s": {"at_400_°C": {"log10_of_hops_per_s": {"r²SCAN": 4.5, "PBEsol": 5.1, "DD-r²SCAN": 3.9}, "factor_at_1_GPa_of_pressure": {"r²SCAN": 0.49, "PBEsol": 0.56, "DD-r²SCAN": 0.48}, "range_of_the_methods_in_decades": 1.2}}}, "agreement_of_the_methods": "Each of the defect's volumes and slopes has 3 to 4 methods. Of the 12 that aren't close to zero, they agree on every sign, and their range is a median 20% of the largest size.", "series_in_r²SCAN": {"hydrostatic_pressure": {"volume_change_%": [-1.5, 0.0, 1.5], "pressure_GPa": [1.39, 0.0, -1.29], "lowest_form": {"change_in_formation_energy_meV": [274, 0, -288], "mean_distance_from_Sn_to_its_2_nearest_F_Å": [2.274, 2.276, 2.27]}, "saddle": {"change_in_formation_energy_meV": [330, 0, -327], "mean_distance_from_Sn_to_its_2_nearest_F_Å": [2.181, 2.179, 2.179]}, "barrier_eV": [1.195, 1.139, 1.1]}, "biaxial_strain_on_(0 0 1)_unless_another_is_named": {"strain_%": [-2.0, -1.0, 0.0, 1.0, 2.0], "stress_GPa": [-4.1, -1.99, 0.0, 1.87, 3.64], "volume_change_per_unit_strain": 1.44, "lowest_form": {"plane": ["(0 1 0)", "(0 1 0)", null, "(1 0 0)", "(1 0 0)"], "change_in_formation_energy_meV": [466, 235, 0, -294, -614], "mean_distance_from_Sn_to_its_2_nearest_F_Å": [2.28, 2.277, 2.276, 2.269, 2.268]}, "saddle": {"plane": ["(0 1 0)", "(0 1 0)", null, "(0 0 1)", "(0 0 1)"], "change_in_formation_energy_meV": [375, 196, 0, -407, -826], "mean_distance_from_Sn_to_its_2_nearest_F_Å": [2.183, 2.182, 2.179, 2.168, 2.162]}, "barrier_eV": [1.048, 1.099, 1.139, 1.026, 0.927]}, "uniaxial_stress_along_[1 1 0]_unless_another_is_named": {"strain_%": [-1.0, 0.0, 1.0], "stress_GPa": [-1.04, 0.0, 1.02], "volume_change_per_unit_strain": 0.38, "lowest_form": {"direction": ["[0 1 1]", null, "[0 1 -1]"], "change_in_formation_energy_meV": [48, 0, -100], "mean_distance_from_Sn_to_its_2_nearest_F_Å": [2.273, 2.276, 2.274]}, "saddle": {"direction": ["[1 -1 0]", null, "[1 1 0]"], "change_in_formation_energy_meV": [-16, 0, -228], "mean_distance_from_Sn_to_its_2_nearest_F_Å": [2.178, 2.179, 2.172]}, "barrier_eV": [1.075, 1.139, 1.011]}}, "run_times": ["r²SCAN relaxation and search for lower states of the perfect supercell, in the DFT code (120 atoms): 142 s on 8 vCPUs (AMD EPYC).", "r²SCAN relaxation and search for lower states, in the DFT code (121 atoms): 366 s on 8 vCPUs (AMD EPYC 9755).", "r²SCAN relaxations and searches for lower states under strain of the perfect supercell, in the DFT code, 8 runs (120 atoms): 169 to 493 s each on 8 vCPUs (AMD EPYC).", "r²SCAN relaxations and searches for lower states under strain, in the DFT code (121 atoms): 2,130 s on 8 vCPUs (AMD EPYC 9755).", "r²SCAN saddle search and search for lower states, in the DFT code (121 atoms): 1,376 s on 8 vCPUs (AMD EPYC 9755).", "r²SCAN saddle searches and searches for lower states under strain, in the DFT code (121 atoms): 5,387 s on 8 vCPUs (AMD EPYC 9755).", "HSE06 relaxation and search for lower states of the perfect supercell, in the DFT code (120 atoms): 22 s on one H200.", "HSE06 relaxation and search for lower states, in the DFT code (121 atoms): 27 s on one H100.", "HSE06 saddle search and search for lower states, in the DFT code (121 atoms): 42 s on one H100.", "PBEsol relaxation and search for lower states of the perfect supercell, in the DFT code (120 atoms): 75 s on 8 vCPUs (AMD EPYC).", "PBEsol relaxation and search for lower states, in the DFT code (121 atoms): 111 s on 8 vCPUs (AMD EPYC 9755).", "PBEsol saddle search and search for lower states, in the DFT code (121 atoms): 221 s on 8 vCPUs (AMD EPYC 9755).", "DD-r²SCAN relaxation and search for lower states of the perfect supercell, in the DFT code (120 atoms): 37 s on one H200.", "DD-r²SCAN relaxation and search for lower states, in the DFT code (121 atoms): 42 s on one H100.", "DD-r²SCAN saddle search and search for lower states, in the DFT code (121 atoms): 347 s on one H100."]}